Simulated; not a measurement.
{"formula": "SrLa2MgIr", "space_group": "P4/mmm", "property": "electric field gradients and quadrupole couplings", "method": {"name": "r²SCAN", "program": "dft", "known_error": "These runs use's own PAW data, which differ from the ground state's."}, "notes": ["The gradients are for atoms at rest. Vzz is the tensor's principal value of largest size. A coupling is the size of eQVzz/h, for the isotope's tabulated quadrupole moment Q (Stone, IAEA, INDC(NDS)-0833, 2021).", "Spin–orbit coupling is left out, which can move the gradients at and beside Ir. In our tests it moved some heavy elements' by next to nothing, and Bi's in Bi₂Se₃ by over half."], "caution": "Some of these results are doubtful; see the notes after them.", "values": {"sites": {"Sr": {"Vzz_1e21_V_per_m2": -1.44, "asymmetry": 0.0, "isotope": "87Sr", "quadrupole_coupling_size_MHz": 10.6, "highest_NQR_line_MHz": 1.77}, "La": {"Vzz_1e21_V_per_m2": -8.75, "asymmetry": 0.31, "isotope": "139La", "quadrupole_coupling_size_MHz": 43.6, "highest_NQR_line_MHz": 9.24}, "Mg": {"Vzz_1e21_V_per_m2": -3.89, "asymmetry": 0.0, "isotope": "25Mg", "quadrupole_coupling_size_MHz": 18.7, "highest_NQR_line_MHz": 5.61}, "Ir": {"Vzz_1e21_V_per_m2": -51.0, "asymmetry": 0.0, "Vzz_axis": "along c (towards a neighbouring Mg)", "isotope": "191Ir", "quadrupole_coupling_size_MHz": 1006, "highest_NQR_line_MHz": 503}}}, "structure": {"cell": {"a": 5.606, "c": 5.429}, "sites": [["Sr", "1a", 0, 0, 0], ["La", "2e", 0, 0.5, 0.5], ["Mg", "1c", 0.5, 0.5, 0], ["Ir", "1d", 0.5, 0.5, 0.5]], "relaxed_in": "r²SCAN", "starting_structure": "a calculated one from the Alexandria database"}, "ground_state": {"method": "r²SCAN", "program": "dft", "energy_above_hull_meV_per_atom": 90, "magnetic_order": "none"}, "notes_on_the_results": {"notes": ["By Löwdin's projections in the DFT code, Ir's d orbitals hold 8.21 electrons, and dxy + dx²−y² − (dxz + dyz)/2 − dz² is −0.18, with z along the axis of Vzz. These counts move charge from anions to cations, so they compare only between sites with like neighbours, and to about 0.03 electron. A positive imbalance makes Vzz more positive, but uneven p orbitals, which aren't counted, often outweigh it.", "The gradient at Ir is less sure than the known error says.", "At Sr, La and Mg, a coarser mesh of k-points may change the gradient by up to a quarter, or by 0.04 × 10²¹ V/m² where it is small."]}, "run_times": {"this_property": ["r²SCAN single point with electric field gradients (5 atoms, 2,304 k-points): 1.7 min on 4 vCPUs (Intel Xeon).", "r²SCAN single point with electric field gradients on a coarser k-mesh as a check (5 atoms, 1,024 k-points): 35 s on 4 vCPUs (Intel Xeon).", "r²SCAN single point (5 atoms, 500 k-points): 14 s on 4 vCPUs (AMD EPYC).", "Together these used 10 vCPU-minutes."]}}